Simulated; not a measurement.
{"formula": "MoIr", "space_group": "Pmma", "property": "lattice thermal conductivity", "of": {"temperature_K": 600}, "method": {"name": "the phonons' Boltzmann equation with three-phonon, four-phonon and isotope scattering but none by electrons, and wave-like tunnelling between branches, on forces from r²SCAN", "program": "The DFT code, phono3py 4.13 and FourPhonon 1.3, with our own scripts for the force constants", "known_error": "In our test on six metals, against the lattice's part in published calculations that have the electrons' scattering, three came within 15% and three were about 2 to 4 times too high, and four carbides and nitrides that we checked for their high values were 4 to 9 times too high."}, "notes": ["The conductivity is a mean over directions, for the perfect lattice as it is at 0 K, whether or not that survives to this temperature.", "The force constants were fitted to the forces in 128 randomly displaced supercells, without the long-range forces of Born charges, which need a gap.", "In r²SCAN the crystal has no gap, or one of under 0.1 eV. Heat that electrons carry, which is most of a good metal's, is left out, and so is their scattering of phonons. In our test, InAs, InSb and black phosphorus, whose calculated gaps are under 0.1 eV, came within 13% of their measured conductivities. Cu, TiC and θ-TaN came within 15% of the lattice's part in published calculations that have that scattering, but W was 4 times as high. Al was about 2 to 3.5 times as high as published even without it.", "The strongest bonds set the cubic forces' share, which says little of a loosely held atom.", "The carriers' medians are weighted by the heat that each mode carries, and that of the free path needn't be the product of the other two. These medians follow whichever modes still carry the heat, so more scattering can raise them.", "The carriers' speed along a direction is only its part that way, and the figures that name no direction are of the mean.", "Branches are counted from the lowest at each wavevector.", "The phonons' mesh has 3,887 wavevectors, and a listed mode's share of the heat is that of all its equivalent wavevectors together. The modes nearest Γ also stand for the longer waves that the mesh misses, so their shares, and those of the lowest frequencies, depend on the mesh. The four-phonon rates are sampled at random, so the lifetime and share of a mode that is scattered mostly that way can be far off.", "Tunnelling between branches is in the conductivity, and is left out of the shares of the heat and of the medians. Tunnelling isn't calculated again for any figure in grains, with one isotope or without four-phonon scattering.", "The grains' walls are taken to scatter every phonon.", "The heat capacity and the diffusivity too are the vibrations' alone.", "The supercells' electrons are smeared by 0.2 eV, which weakens any anomaly that comes from the Fermi surface.", "Wavevectors q are in the reciprocal axes of the conventional cell.", "The values leave out spin–orbit coupling."], "caution": "Some of these results are doubtful; see the notes after them.", "values": {"conductivity_W_per_m_K": 9.8, "conductivity_by_axis_W_per_m_K": {"a": 8.6, "b": 14, "c": 6.8}, "isotopically_pure_conductivity_W_per_m_K": 11, "conductivity_in_100_nm_grains_W_per_m_K": 7.7, "lattice_thermal_diffusivity_mm2_per_s": 3.5, "isochoric_heat_capacity_MJ_per_m3_K": 2.77, "heat_carriers": {"median_free_path_nm": 16, "median_speed_km_per_s": 1.9, "median_lifetime_ps": 8.7, "percent_of_heat_capacity_that_carries_half_the_heat": 6.3}, "heat_carriers_along_the_best_direction": {"median_speed_km_per_s": 1.7, "median_lifetime_ps": 9.0, "percent_of_heat_capacity_that_carries_half_the_heat": 3.9}, "heat_carriers_along_the_worst_direction": {"median_speed_km_per_s": 1.6, "median_lifetime_ps": 9.2, "percent_of_heat_capacity_that_carries_half_the_heat": 1.7}, "frequency_below_which_heat_is_carried_cm-1": {"50%": 123, "90%": 175}, "percent_of_heat_by_frequency_cm-1": {"0 to 20": 3, "20 to 40": 8, "40 to 60": 8, "60 to 80": 10, "80 to 100": 9, "100 to 120": 10, "120 to 140": 14, "140 to 160": 18, "160 to 180": 11, "180 to 200": 5, "over 200": 3}, "percent_of_heat_by_branch": {"1": 15, "2": 15, "3": 23, "4": 11, "5": 12, "6": 9, "7 to 12": 16}, "modes_that_carry_the_most_heat": [{"branch": 3, "at": "q = (0, 1/23, 0)", "equivalent_wavevectors": 2, "frequency_cm-1": 31, "speed_km_per_s": 5.9, "lifetime_ps": 52, "percent_of_heat": 1.2}, {"branch": 3, "at": "q = (0, 0, 1/13)", "equivalent_wavevectors": 2, "frequency_cm-1": 31, "speed_km_per_s": 5.7, "lifetime_ps": 54, "percent_of_heat": 1.2}, {"branch": 3, "at": "q = (1/13, 1/23, 1/13)", "equivalent_wavevectors": 8, "frequency_cm-1": 54, "speed_km_per_s": 5.5, "lifetime_ps": 18, "percent_of_heat": 1.2}, {"branch": 3, "at": "q = (0, 1/23, 1/13)", "equivalent_wavevectors": 4, "frequency_cm-1": 42, "speed_km_per_s": 5.5, "lifetime_ps": 29, "percent_of_heat": 1.1}, {"branch": 3, "at": "q = (1/13, 0, 1/13)", "equivalent_wavevectors": 4, "frequency_cm-1": 45, "speed_km_per_s": 5.6, "lifetime_ps": 18, "percent_of_heat": 0.7}, {"branch": 1, "at": "q = (0, 1/23, 0)", "equivalent_wavevectors": 2, "frequency_cm-1": 17, "speed_km_per_s": 3.1, "lifetime_ps": 99, "percent_of_heat": 0.7}, {"branch": 3, "at": "q = (1/13, 0, 0)", "equivalent_wavevectors": 2, "frequency_cm-1": 36, "speed_km_per_s": 6.0, "lifetime_ps": 22, "percent_of_heat": 0.6}, {"branch": 3, "at": "q = (1/13, 1/23, 0)", "equivalent_wavevectors": 4, "frequency_cm-1": 46, "speed_km_per_s": 5.8, "lifetime_ps": 15, "percent_of_heat": 0.6}], "heat_capacity_weighted_anharmonic_linewidth_percent_of_frequency": 0.81, "cubic_forces_at_classical_thermal_displacements_percent_of_harmonic": 17, "four_phonon_percent_of_heat_carrying_phonons_scattering": 20, "tunnelling_percent_of_conductivity": 1}, "structure": {"cell": {"a": 4.43, "b": 2.76, "c": 4.819}, "sites": [["Mo", "2e", 0.25, 0, 0.1707], ["Ir", "2f", 0.25, 0.5, 0.6756]], "relaxed_in": "r²SCAN", "starting_structure": "a measured one from the Crystallography Open Database"}, "ground_state": {"method": "r²SCAN", "program": "dft", "energy_above_hull_meV_per_atom": 0, "magnetic_order": "none"}, "notes_on_the_results": {"notes": ["Its phonons live so long that scattering by electrons, which is left out, may well dominate. So the conductivity may be several times too high, and fall too fast with temperature.", "The conductivity would be 36% higher without four-phonon scattering, and 5% lower in the relaxation-time approximation.", "Our own correction for the longest sound waves, which phono3py's mesh samples poorly, gives 5% of the conductivity.", "A separate calculation of its harmonic spectrum, by frozen waves, found no imaginary mode at its own wavevectors."]}, "run_times": {"this_property": ["Drawing of randomly displaced supercells: 1 s on 4 vCPUs (AMD EPYC).", "r²SCAN single point, 116 runs: from 9 s (20 atoms, 60 k-points) to 2.2 min (32 atoms, 100 k-points) on 16 vCPUs, summing to 48 min.", "r²SCAN single point, 16 runs (16 atoms): from 19 s (4×4×4 k-mesh) to 71 s (75 k-points) on 4 vCPUs, summing to 12 min.", "phono3py and FourPhonon, phonon Boltzmann transport with three-phonon scattering and randomly sampled four-phonon processes, after a fit of force constants to given forces (4 atoms, 3,887 three-phonon q-points): 6.3 min on 16 vCPUs (AMD EPYC).", "Together these used 15 vCPU-hours."]}}